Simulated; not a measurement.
{"property": "adsorption energy", "adsorbate": "HfCp(NMe2)3", "adsorbate_name": "(cyclopentadienyl)tris(dimethylamido)hafnium", "adsorbate_formula": "C11H23HfN3", "surface": "a free monolayer of h-BN", "series": ["Adsorption of compounds of Hf on a free monolayer of h-BN, changing the ligands", "Adsorption of HfCp(NMe2)3 on layered materials, changing the material"], "definition": "The energy of the slab with one adsorbate, less those of the relaxed clean slab and the free adsorbate, so that a negative one means binding. It has no zero-point, thermal or spin–orbit term.", "method": "Plane-wave PAW DFT, with a dipole correction and Gaussian smearing of 0.01 eV, extrapolated to none. r²SCAN+rVV10 relaxed the slabs at a cutoff of 570 eV with the Γ point. rev-vdW-DF2, RPBE-D3, HSE06-D3 and ωB97M-V are self-consistent single points on those structures, at 510 eV (570 for ωB97M-V). D3 is the dftd3 library's, with zero damping for RPBE and Becke–Johnson damping for HSE06. The free adsorbate is in a box, at Γ, relaxed from a conformer that the learned potential OrbMol chose. The DFT code's cutoffs are the middle of a smooth edge, and its single points have its search for lower electronic states. The slab's runs have no spin, and that with the adsorbate was tested for a magnetic state.", "slab": "The sheet has the bulk crystal's lattice, and one atom is held so that it can't drift. Its cell has 25 B and 25 N, and one adsorbate on one side, which is 0.74 per nm².", "search": "The learned potential PET-MAD with D3 and another learned potential proposed poses from 240 starts and 48 further moves. DFT took a few steps in 14 trials, and went on to relax 4. The search was for the whole molecule, and didn't look for its reactions, whose products may lie much lower. A further search with PET-MAD, from 80 more starts, let the molecule's ligands slip on its metal, and DFT's trials include its best whole poses. Starts were put in contact, so a barrier may lie between the gas and a structure here.", "known_errors": "Against 9 measured energies of hydrocarbons, N₂ and CO on graphite or graphene, r²SCAN+rVV10 passed our check. It missed them by 0.01 eV on average (3% of their mean), and changes between like cases by 0.02 eV (7%). The other methods' errors in the energies were 6% in rev-vdW-DF2 and 6% in RPBE-D3. None of those adsorbates had Hf, so this case counts as unchecked. In 76 adsorptions of molecules on silicon and, less often, its oxide and nitride, mostly weak ones, the mean differences from our values corrected to CCSD(T) were 8% (0.05 eV) for r²SCAN+rVV10, 10% for rev-vdW-DF2, 12% for ωB97M-V, 15% for RPBE-D3 and 17% for HSE06-D3. In 70 random cases, two searches that were at least as thorough as this one differed by over 0.05 eV in five (by up to 1.2 eV, or about 50%), and in a sixth only one of them found a minimum with the molecule whole. So a lower structure is missed in a few per cent or more. In 25 cases, 1.3 to 2 times the area moved the energy by 0.02 eV on average (1%), and 0.19 at most. In 27 cases on nine crystalline faces, a slab half as thick again moved it by 0.01 eV on average (1%) and 0.08 at most, but on rutile TiO₂(110) the thickness moved it by up to 0.3 eV (12%).", "adsorption_energy_eV": {"r²SCAN+rVV10": -0.66, "rev-vdW-DF2": -0.61, "RPBE-D3": -0.64, "HSE06-D3": -0.73, "ωB97M-V": -0.81}, "agreement": "The 5 functionals agree on the sign. They span 0.20 eV, or 30% of r²SCAN+rVV10's value.", "log10_of_the_desorption_rate_per_s": {"about": "Only an estimate, which takes the binding energy for the barrier. Its prefactor of 1e16 per second is assumed, and could be off by two or three powers of ten. Each 0.1 eV of error in the energy is about another, and r²SCAN+rVV10 mostly binds too strongly, so the true rate is probably higher, and may lie outside the range. A reaction may come first.", "150 °C": {"r²SCAN+rVV10": 8, "range_over_the_functionals": [6, 9]}, "300 °C": {"r²SCAN+rVV10": 10, "range_over_the_functionals": [9, 11]}}, "in_r²SCAN+rVV10": {"geometry": {"about": "A bond here is a distance within 0.4 Å of the sum of two covalent radii, or 0.3 Å with H.", "binding": "No atom of it is within bonding distance of the surface, and it has no ordinary hydrogen bond.", "pair_that_comes_nearest_to_a_bond_ang": {"adsorbate H to surface B": 2.64}, "height_of_its_lowest_C_over_the_outermost_B_and_N_ang": 3.29, "its_most_changed_bonds_free_and_adsorbed_ang": {"Hf–C": [[2.559, 2.505], [2.535, 2.487], [2.537, 2.553], [2.554, 2.551]], "Hf–N": [[2.036, 2.061], [2.042, 2.053], [2.047, 2.044]], "C–H": [[1.088, 1.103], [1.1, 1.089], [1.093, 1.102], [1.1, 1.093]]}, "largest_move_in_the_slab_but_for_H_ang": {"B": 0.03}, "shortest_distance_to_its_periodic_images_ang": 5.86}, "parts_of_the_energy_eV": {"straining_the_slab": 0.01, "straining_the_adsorbate": 0.09, "between_its_periodic_images_without_the_slab": -0.01, "joining_the_two_in_those_shapes": -0.75}, "rVV10's_term_within_the_whole_eV": -0.54, "bader_charges_e": {"net_on_the_adsorbate's_atoms": 0.0}, "dipole_of_the_free_adsorbate_debye": 0.21, "shift_of_the_vacuum_level_on_adsorption_eV": -0.04, "structure": {"about": "In Å, from the slab's nearest atom, with z along the outward normal.", "cell_ang": [[12.503, 0.0, 0.0], [-6.251, 10.828, 0.0], [0.0, 0.0, 24.0]], "adsorbate": ["Hf -1.05 3.64 4.44", "C -3.38 3.07 3.57", "C -3.32 2.70 4.93", "C -3.18 3.89 5.70", "C -3.14 4.98 4.80", "C -3.26 4.47 3.49", "H -3.46 2.39 2.73", "H -3.36 1.70 5.33", "H -3.10 3.94 6.78", "H -3.03 6.02 5.08", "H -3.26 5.06 2.58", "C 1.04 1.74 3.45", "N -0.39 1.87 3.64", "C -1.02 0.58 3.49", "H 1.27 1.22 2.51", "H 1.54 2.71 3.41", "H 1.51 1.15 4.26", "H -0.68 -0.13 4.27", "H -2.11 0.65 3.56", "H -0.77 0.11 2.53", "C 0.12 4.61 7.10", "N -0.06 3.47 6.23", "C 0.18 2.23 6.93", "H -0.06 5.54 6.56", "H -0.56 4.58 7.97", "H 1.14 4.65 7.50", "H -0.50 2.10 7.79", "H 0.06 1.38 6.26", "H 1.21 2.20 7.33", "C -0.59 6.63 3.32", "N -0.10 5.34 3.76", "C 1.34 5.42 3.93", "H -0.03 6.99 2.45", "H -1.65 6.58 3.04", "H -0.48 7.39 4.11", "H 1.74 4.53 4.42", "H 1.62 6.28 4.56", "H 1.86 5.55 2.96"], "nearest_atoms_of_the_slab": ["B 0.00 0.00 0.00", "B 1.25 2.17 0.02", "N -1.25 -0.72 0.00", "B -3.75 2.16 0.04", "N 0.00 5.77 0.01", "B -2.50 4.33 0.03", "N -2.50 5.77 0.02", "B -1.25 6.49 0.01", "N 2.50 1.44 0.01", "B 1.25 6.49 0.02", "N 0.00 1.44 0.01", "N -1.25 7.94 0.00", "N 1.25 7.94 0.02", "B 0.00 8.66 0.02", "N -3.75 3.61 0.03", "B -3.75 6.50 0.03", "N 2.50 5.77 0.03", "N -2.50 1.44 0.04", "B 2.50 0.00 0.01", "B -2.50 0.00 0.02", "N -5.00 5.77 0.04", "B -5.00 4.33 0.05", "N 1.25 -0.72 0.01", "B 2.50 4.33 0.04", "N -5.00 1.44 0.05", "B -1.25 2.17 0.04", "B -1.25 -2.17 0.02", "N 1.25 3.61 0.04"]}}, "orbital_levels_from_the_vacuum_eV": {"about": "A thin slab's edges differ from a thick crystal's, and may be those of either face. An empty level within 1.2 eV of the vacuum is left out.", "r²SCAN+rVV10": {"clean_slab_over_the_whole_zone": {"highest_filled": -6.03}, "free_adsorbate": {"highest_filled": -4.55}, "clean_slab_on_the_mesh": {"highest_filled": -6.44}, "with_the_adsorbate_on_the_mesh": {"highest_filled": -4.64, "shares_of_those_on_the_adsorbate": [1.0]}}, "HSE06": {"clean_slab_over_the_whole_zone": {"highest_filled": -6.57}, "free_adsorbate": {"highest_filled": -5.15}, "clean_slab_on_the_mesh": {"highest_filled": -7.0}, "with_the_adsorbate_on_the_mesh": {"highest_filled": -5.23, "shares_of_those_on_the_adsorbate": [1.0]}}}, "runs_below": "They are those on the slab with its adsorbate, and any that ran out of memory. The references' had like inputs, and are left out with their warnings. The first steps were stopped after six on purpose, which the DFT code can call a failure.", "run_times": ["run in the DFT code that needed more memory: 83 s on 8 vCPUs (AMD EPYC).", "relaxations with a learned potential, and not DFT (88 atoms): 41 s on one shared H100.", "search for poses with the learned potential PET-MAD-S 1.6.0 and D3, 2 runs (88 atoms): 1,384 to 1,705 s each on 16 vCPUs (AMD EPYC).", "r²SCAN+rVV10 first steps from several poses in the DFT code, 4 runs (88 atoms): 100 to 271 s each on 8 vCPUs (AMD EPYC).", "r²SCAN+rVV10 relaxation, 6 runs (88 atoms): 29 to 259 s each on 8 vCPUs (AMD EPYC, Intel Xeon).", "r²SCAN+rVV10 single point, 2 runs (88 atoms): 155 to 205 s each on 8 vCPUs (AMD EPYC, Intel Xeon).", "rev-vdW-DF2 and RPBE single points (88 atoms): 57 s on 8 vCPUs (Intel Xeon).", "HSE06 single point (88 atoms): 170 s on 8 vCPUs (AMD EPYC).", "ωB97M-V single point (88 atoms): 1,456 s on 8 vCPUs (Intel Xeon)."]}